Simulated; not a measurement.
{"title": "HCl splitting its H–Cl bond, from starts over AlF and N, on AlN(10-10), with one F on each top Al and one H on each top N", "sort": "a cation's further halogenation", "process": "chemical etching, by neutral molecules or atoms in a vacuum, with no ions, light or solvent", "equation": "*AlF + HCl(g) → *AlF–Cl + H (on 1 N)", "notation": "A star marks an atom that is bound to the rest of the solid, a dot a dangling bond, and (g) one molecule or atom in the gas. A cation is written with every halogen that touches it, shared ones included, and without its other anions, so that isn't its valence.", "surface": "AlN(10-10), with one F on each top Al and one H on each top N.", "molecules": ["HCl, hydrogen chloride"], "series": [{"series": "A molecule parts over two of the surface's atoms (the proton's relay: none; the surface: AlN(10-10), with one F on each top Al and one H on each top N; the site: 1; the cation's halogens: F; the atoms to which its halves are drawn: Al and N)", "what_changes": "the etchant", "here": "HCl"}, {"series": "A molecule parts over two of the surface's atoms (the etchant: HCl; the proton's relay: none; the cation's halogens: F; the atoms to which its halves are drawn: a cation and N)", "what_changes": "the surface and its site", "here": "AlN(10-10), with one F on each top Al and one H on each top N; site 1, Al and N"}], "method": {"slab": "The slab was cut from the bulk crystal, with 4 bilayers and the same ending on its back. That and the lowest 2 bilayers are held. The best arrangements from annealing with the learned potential PET-MAD-S were at most 0.01 eV lower in DFT. For this record DFT relaxed all but the 60 held atoms of the slab's 120 (Al₄₈N₄₈H₁₂F₁₂), in a periodic cell of 10.56 by 9.95 Å at 118° (0.93 nm²) that is 27.5 Å high. The cell's sides and the held atoms' places were set beforehand, with our DFT code, another plane-wave PAW code.", "dft": "Plane-wave PAW DFT in VASP 6.6.1, with a cutoff of 500 eV, the Γ point alone, Gaussian smearing of 0.01 eV and a dipole correction. Each gas is one molecule in a box, at the same cutoff. The PAW datasets are VASP's Al, Cl_h, F_GW_new, H_GW and N_GW_new, whose projectors are applied in real space on slabs. Structures were converged on r²SCAN+rVV10's own forces, to 0.03 eV/Å unless a doubt says otherwise, by our optimiser, in which a learned potential only chooses the next point. Each energy is then a single point from a fresh start, with its total moment held at a whole number. Where a closed shell on a slab had orbitals that polarise easily, or a narrow gap, a start with opposed moments was tried too, and a triplet if that won, if the gap was narrow or, in r²SCAN+rVV10, if one atom had filled and empty levels close together. A molecule with a small gap was tried at other total moments. Other methods began from r²SCAN+rVV10's moments, and on a slab kept an open shell's total. The lowest state is given, and that search can miss a lower one. The values in HSE06-D3(BJ), rev-vdW-DF2 and RPBE are such single points on r²SCAN+rVV10's structures, and not those methods' own minima or saddles. RPBE has no dispersion term, so can put a state that dispersion binds, as it does a large adsorbed molecule, far too high. Short launches in RPBE start each run, seed its spins, and print the charges of r²SCAN+rVV10's orbitals, which they then hold still. Their energies and forces, of which VASP can warn, aren't used. HSE06's exact exchange is on VASP's coarser grid (PRECFOCK = Fast), which by an estimate puts about 1% of such cases off by 0.02 to 0.05 eV, or over 10% of a small value.", "search": "Paths were searched with the potential PET-MAD (PET-MAD-S 1.6, learned from r²SCAN without spin), with D3(BJ) added. From 2 choices of reacting atoms it relaxed 110 poses with the bonds half made, tried to climb from 3 of them to saddles, and drove the bonds from 10 other starts, and found 6 paths, repeats included. 3 of the lowest paths were then tried in DFT. The record gives one that runs downhill from the gas if there is one, and otherwise the lowest, preferring those without side reactions. Each saddle has a negative curvature in DFT, and was followed down on both sides. A lower path, or another reaction altogether, may exist. Any barrier between the gas and the path's start wasn't searched for in DFT. Beside those counts, a second search from 22 new starts, with another learned potential, offered DFT one further path.", "zero_point_terms": "They are harmonic, from the vibrations of 11 atoms at and around the reacting bonds, with all the others held. DFT's are from central differences of 0.03 Å, which soften the turning of an X–H, so that a free H₂'s or HF's reads up to about 200i cm⁻¹. "}, "known_errors": ["This sort of step hasn't been checked against measurements. Where 17 saddles from the same search were set against experiments, mostly for small molecules on silicon and metals, r²SCAN+rVV10's energy from the gas was off by 0.38 eV on average (70% of their mean size), and too low in 16. These checks, and any counts of repeated searches, are from calculations in our DFT code, another code. The quickest 26 of 28 steps that were searched afresh in both codes had the same sort of outcome, though in one a search found only a part of the path. Their r²SCAN+rVV10 barriers and other energies differed by a mean 0.018 eV (under 2%), and by at most 0.05 eV but for two reaction energies (0.13 and 0.28 eV), whose searches probably found different products. The other 2 weren't compared.", "In a random 44 steps with a whole barrier, a harder search from another seed moved that by a mean 0.04 eV (3%), and lowered no highest saddle by over 0.05 eV, but in two it found only a barrier 0.3 or 0.5 eV (5 or 48%) higher. Of eight with a partial or stray path, it lowered one by 1.05 eV (75% of those barriers' mean). Of 11 with no barrier, it gave a saddle in one. ", "Energies are electronic ones, extrapolated to no smearing, with no zero-point, thermal or entropy terms and no spin–orbit coupling. They hold for this slab and coverage, and the slab's size wasn't varied for this case."], "doubts": ["Some of these results are doubtful; see the notes after them."], "reacting_bonds": {"mechanism_searched": "The molecule's Cl goes to Al. Its H is drawn towards N, but may end elsewhere.", "site_and_mechanism": "over two bonded atoms", "bonds_to_form": ["Al85–Cl121"], "bonds_to_break": ["Cl121–H122"], "pairs_that_the_search_drew_together": ["N79–H122"], "bonds_free_to_break_or_stay": ["Al85–N79"]}, "outcome": "One saddle was found on the path.", "values": [{"quantity": "barrier", "definition": "The energy of the saddle less that of the path's start.", "eV": {"r²SCAN+rVV10": 2.13, "HSE06-D3(BJ)": 2.21, "rev-vdW-DF2": 2.14, "RPBE": 2.54}, "agreement": "The slab's 3 methods with dispersion span 0.08 eV, or 4% of r²SCAN+rVV10's value.", "zero_point_term_to_add_eV": {"r²SCAN+rVV10": -0.05}}, {"quantity": "saddle's energy from the gas", "definition": "The energy of the saddle less that of the reactants apart. It's negative where the saddle lies below the gas's level.", "eV": {"r²SCAN+rVV10": 1.68, "HSE06-D3(BJ)": 1.77, "rev-vdW-DF2": 1.75, "RPBE": 2.54}, "agreement": "The slab's 3 methods with dispersion agree on the sign, and span 0.09 eV, or 5% of r²SCAN+rVV10's value. RPBE, without dispersion, has the same sign as r²SCAN+rVV10.", "zero_point_term_to_add_eV": {"r²SCAN+rVV10": -0.01}}, {"quantity": "reverse barrier", "definition": "The energy of the saddle less that of the path's end.", "eV": {"r²SCAN+rVV10": 1.17, "HSE06-D3(BJ)": 1.18, "rev-vdW-DF2": 1.09, "RPBE": 1.18}, "agreement": "The slab's 3 methods with dispersion span 0.09 eV, or 8% of r²SCAN+rVV10's value.", "zero_point_term_to_add_eV": {"r²SCAN+rVV10": -0.14}}, {"quantity": "adsorption energy", "definition": "The energy of the path's start less that of the reactants apart. It's negative where the gas binds, before it reacts. Only places near the reacting sites were searched.", "eV": {"r²SCAN+rVV10": -0.45, "HSE06-D3(BJ)": -0.44, "rev-vdW-DF2": -0.39, "RPBE": 0.0}, "agreement": "The slab's 3 methods with dispersion agree on the sign, and span 0.06 eV, or 13% of r²SCAN+rVV10's value.", "zero_point_term_to_add_eV": {"r²SCAN+rVV10": 0.04}}, {"quantity": "reaction energy", "definition": "The energy of the path's end less that of the reactants apart. It's negative where the step releases energy. The product is the minimum in which this path ends, and may not be the lowest.", "eV": {"r²SCAN+rVV10": 0.51, "HSE06-D3(BJ)": 0.6, "rev-vdW-DF2": 0.66, "RPBE": 1.36}, "agreement": "The slab's 3 methods with dispersion agree on the sign, and span 0.15 eV, or 29% of r²SCAN+rVV10's value. RPBE, without dispersion, has the same sign as r²SCAN+rVV10.", "zero_point_term_to_add_eV": {"r²SCAN+rVV10": 0.14}}], "rate_constants": {"about": "log₁₀ of rates in s⁻¹ over one saddle at one site, by harmonic transition-state theory. Each takes its method's energies, and r²SCAN+rVV10's quantum vibrations of the atoms that the zero-point terms cover, with those under 50 cm⁻¹ raised to that. The spread is that of the methods with dispersion. It isn't the whole error, since tunnelling, other paths, anharmonic motion and the other atoms' entropy are left out. None is given where a barrier is too low for the theory, or from a molecule that the method binds by under 3kT. They haven't been checked against measurements, and aren't rates of growth or etching.", "tables": [{"of": "From the gas over the saddle. It's for a free site and an ideal gas at 1 Torr, and holds while adsorbed molecules mostly desorb again. None is given where they would mostly fill the site.", "rates": [{"celsius": 25, "log10_per_second": {"r²SCAN+rVV10": -26.1, "HSE06-D3(BJ)": -27.7, "rev-vdW-DF2": -27.3, "RPBE": -40.7}, "spread_in_decades": 1.6}, {"celsius": 250, "log10_per_second": {"r²SCAN+rVV10": -14.1, "HSE06-D3(BJ)": -15.0, "rev-vdW-DF2": -14.8, "RPBE": -22.4}, "spread_in_decades": 0.9}, {"celsius": 600, "log10_per_second": {"r²SCAN+rVV10": -7.6, "HSE06-D3(BJ)": -8.1, "rev-vdW-DF2": -8.0, "RPBE": -12.5}, "spread_in_decades": 0.5}]}, {"of": "From the path's start over the saddle. The molecule can desorb instead, so this doesn't rank gases by how readily they react.", "rates": [{"celsius": 25, "log10_per_second": {"r²SCAN+rVV10": -23.8, "HSE06-D3(BJ)": -25.3, "rev-vdW-DF2": -24.0, "RPBE": null}, "spread_in_decades": 1.5}, {"celsius": 250, "log10_per_second": {"r²SCAN+rVV10": -8.9, "HSE06-D3(BJ)": -9.7, "rev-vdW-DF2": -8.9, "RPBE": null}, "spread_in_decades": 0.8}, {"celsius": 600, "log10_per_second": {"r²SCAN+rVV10": -0.9, "HSE06-D3(BJ)": -1.4, "rev-vdW-DF2": -1.0, "RPBE": null}, "spread_in_decades": 0.5}]}, {"of": "Backwards from the path's end over the saddle.", "rates": [{"celsius": 25, "log10_per_second": {"r²SCAN+rVV10": -4.8, "HSE06-D3(BJ)": -5.0, "rev-vdW-DF2": -3.5, "RPBE": -5.0}, "spread_in_decades": 1.5}, {"celsius": 250, "log10_per_second": {"r²SCAN+rVV10": 2.7, "HSE06-D3(BJ)": 2.6, "rev-vdW-DF2": 3.5, "RPBE": 2.6}, "spread_in_decades": 0.9}, {"celsius": 600, "log10_per_second": {"r²SCAN+rVV10": 6.8, "HSE06-D3(BJ)": 6.7, "rev-vdW-DF2": 7.2, "RPBE": 6.7}, "spread_in_decades": 0.5}]}]}, "notes": ["Where two minima follow each other on the path, the saddle between them wasn't located. They can differ in conformation or in bonding.", "A separate search over sites and conformers found no product of this equation alone that lies more than 0.05 eV below this path's."], "states": {"about": "All of these are r²SCAN+rVV10's, unless a key names another method. An atom's number is its place in the cell, and a bonded neighbour is any atom within about 1.3 times the sum of the covalent radii, which at a saddle can be a mere contact. Energies count from the surface before the step, with any arriving gas far away. An imaginary wavenumber is from DFT's curvature along a direction that the optimiser's model gave, so its size is roughly a lower limit. Stiff vibrations are the harmonic ones above 1300 cm⁻¹, of the atoms around the reacting bonds alone. A slab's gap and edges are those of the whole thin slab at its k-points, surface states and underside included, so they aren't the material's own. Where a molecule has no bound empty level, its LUMO is a state of its box. The dipole is the whole cell's, and is positive where its positive end is on top. Bader's charges are from VASP's smooth valence density, in basins that critic2 found, and in tests lay up to 0.23 e from those of our DFT code (about 6% of Si's, and 10% of H's). ", "in_order": [{"state": "the surface before the step", "is": "a minimum", "lengths_Å": {"Al85–N79": 1.89}, "stiff_vibrations_per_cm": [3359], "bonded_neighbours_Å": {"N79": "Al73 1.88, Al61 1.88, Al85 1.89, Al90 1.89", "Al85": "F97 1.66, N79 1.89, N81 1.89, N91 1.89"}, "bader_charges_e": {"N79": -2.4, "Al85": 2.44}, "gap_eV": {"r²SCAN+rVV10": 5.27, "HSE06-D3(BJ)": 6.05}, "band_edges_from_the_vacuum_eV": {"r²SCAN+rVV10": {"highest_filled": -8.55, "lowest_empty": -3.28}, "HSE06-D3(BJ)": {"highest_filled": -9.18, "lowest_empty": -3.14}}, "dipole_e_Å": 0.0}, {"state": "the arriving gas", "is": "a molecule of HCl", "lengths_Å": {"Cl121–H122": 1.28}, "stiff_vibrations_per_cm": [2979], "bonded_neighbours_Å": {"Cl121": "H122 1.28", "H122": "Cl121 1.28"}, "bader_charges_e": {"Cl121": -0.3, "H122": 0.3}, "homo_lumo_gap_eV": {"r²SCAN+rVV10": 7.79, "HSE06-D3(BJ)": 8.3}}, {"state": "the path's start", "is": "a minimum", "energy_eV": -0.45, "lengths_Å": {"Al85–Cl121": 4.51, "Cl121–H122": 1.29, "N79–H122": 3.92, "Al85–N79": 1.89}, "stiff_vibrations_per_cm": [2874, 3359], "bonded_neighbours_Å": {"N79": "Al73 1.88, Al61 1.88, Al85 1.89, Al90 1.89", "Al85": "F97 1.67, N81 1.89, N79 1.89, N91 1.89", "Cl121": "H122 1.29", "H122": "Cl121 1.29"}, "bader_charges_e": {"N79": -2.4, "Al85": 2.44, "Cl121": -0.33, "H122": 0.36, "sum over the atoms from the gas": 0.03}, "gap_eV": {"r²SCAN+rVV10": 5.28, "HSE06-D3(BJ)": 6.05}, "dipole_e_Å": 0.04}, {"state": "intermediate 1", "is": "a minimum", "energy_eV": 0.56, "lengths_Å": {"Al85–Cl121": 2.57, "Cl121–H122": 1.38, "N79–H122": 3.01, "Al85–N79": 1.98}, "other_bonds_since_the_reactants": "Al87–F97 formed"}, {"state": "the saddle", "is": "a saddle", "energy_eV": 1.68, "lengths_Å": {"Al85–Cl121": 2.37, "Cl121–H122": 1.45, "N79–H122": 1.52, "Al85–N79": 2.1}, "angles_deg": {"H122–Cl121–Al85": 58, "N79–Al85–Cl121": 81}, "imaginary_wavenumber_per_cm": 650, "stiff_vibrations_per_cm": [1440, 3329], "bonded_neighbours_Å": {"N79": "Al73 1.92, Al90 1.93, Al61 2.01, Al85 2.10", "Al85": "F97 1.79, N81 1.87, N91 1.87, N79 2.10, H122 2.02, Cl121 2.37", "Cl121": "H122 1.45, Al85 2.37", "H122": "Cl121 1.45, Al85 2.02"}, "bader_charges_e": {"N79": -2.27, "Al85": 2.44, "Cl121": -0.51, "H122": 0.36, "sum over the atoms from the gas": -0.15}, "gap_eV": {"r²SCAN+rVV10": 5.25, "HSE06-D3(BJ)": 6.02}, "dipole_e_Å": 0.19, "other_bonds_since_the_reactants": "Al87–F97 formed"}, {"state": "the path's end", "is": "a minimum", "energy_eV": 0.51, "lengths_Å": {"Al85–Cl121": 2.11, "Cl121–H122": 2.72, "N79–H122": 1.01, "Al85–N79": 3.07}, "stiff_vibrations_per_cm": [3224, 3528], "bonded_neighbours_Å": {"N79": "H122 1.01, Al61 1.88, Al73 1.89, Al90 1.90", "Al85": "F97 1.70, N91 1.88, N81 1.92, Cl121 2.11", "Cl121": "Al85 2.11", "H122": "N79 1.01"}, "bader_charges_e": {"N79": -2.0, "Al85": 2.42, "Cl121": -0.78, "H122": 0.34, "sum over the atoms from the gas": -0.44}, "gap_eV": {"r²SCAN+rVV10": 5.25, "HSE06-D3(BJ)": 6.03}, "dipole_e_Å": 0.03, "other_bonds_since_the_reactants": "Al87–F97 formed"}]}, "structures": {"about": "Positions in Å of the reacting groups and the atoms that hold them, with the vacuum along +z. The minima and saddles are r²SCAN+rVV10's. The slab is periodic in its plane, so two bonded atoms may be printed a cell apart.", "the path's start": "Al61 -3.51 6.58 13.83; Al73 -2.35 4.40 15.63; N79 -3.23 6.06 15.61; N81 -0.50 7.52 15.61; Al85 -2.14 7.30 16.52; Al90 -4.87 5.84 16.52; N91 -3.03 8.96 16.47; F97 -1.91 6.82 18.10; Cl121 -2.10 3.96 19.55; H122 -2.75 5.06 19.38", "the saddle": "Al61 -3.50 6.58 13.89; Al73 -2.33 4.38 15.63; N79 -3.21 6.07 15.81; N81 -0.46 7.50 15.60; Al85 -1.98 7.52 16.70; Al90 -5.00 5.84 16.51; N91 -3.07 9.02 16.46; F97 -0.96 8.40 17.89; Cl121 -2.36 6.14 18.59; H122 -2.95 5.85 17.29", "the path's end": "Al61 -3.54 6.58 13.76; Al73 -2.33 4.35 15.60; N79 -3.37 5.92 15.52; N81 -0.49 7.57 15.79; Al85 -1.71 7.85 17.24; Al90 -4.96 5.80 16.54; N91 -3.01 9.02 16.57; F97 -0.68 8.79 18.22; Cl121 -2.29 6.34 18.59; H122 -2.75 6.62 15.92"}, "notes_on_the_results": {"doubts": ["Intermediate 1 lies 1.01 eV above the path's start. No path up to it was converged, so a higher saddle may lie there."]}, "run_times": ["search for the step's paths with the learned potential PET-MAD and D3(BJ) (122 atoms): 893 s on 16 vCPUs (AMD EPYC).", "starts for a second search with the learned potential PET-MAD and D3(BJ) (122 atoms): 225 s on 8 vCPUs (AMD EPYC).", "searches for saddles and their ends with a learned potential, and not DFT (122 atoms): 51 s on one shared H100.", "single points on a second search's paths with the learned potential PET-MAD and D3(BJ) (122 atoms): 64 s on 4 vCPUs (AMD EPYC).", "r²SCAN+rVV10 relaxation in VASP, with the learned potential PET-MAD choosing the steps, 5 runs (120 to 122 atoms): 195 to 460 s each on 32 vCPUs (AMD EPYC, Intel Xeon).", "r²SCAN+rVV10 single point in VASP, after a rough start in RPBE, 9 runs (120 to 122 atoms): 151 to 579 s each on 32 vCPUs (AMD EPYC, Intel Xeon).", "r²SCAN+rVV10 relaxation of a molecule in VASP, with the learned potential PET-MAD choosing the steps (2 atoms): 57 s on 8 vCPUs (AMD EPYC).", "r²SCAN+rVV10 single point of a molecule in VASP, after a rough start in RPBE (2 atoms): 91 s on 8 vCPUs (AMD EPYC).", "r²SCAN+rVV10 search for saddles and their ends in VASP, with the learned potential PET-MAD choosing the steps (122 atoms): 3,101 s on 32 vCPUs (Intel Xeon).", "search for the lowest product with the learned potential PET-MAD and D3(BJ) (122 atoms): 365 s on 16 vCPUs (AMD EPYC).", "rev-vdW-DF2 single point of a molecule in VASP, after a rough start in RPBE (2 atoms): 48 s on 8 vCPUs (AMD EPYC).", "RPBE single point of a molecule in VASP, after a rough start in RPBE (2 atoms): 26 s on 8 vCPUs (AMD EPYC).", "HSE06-D3(BJ) single point of a molecule in VASP, after a rough start in RPBE (2 atoms): 37 s on 8 vCPUs (AMD EPYC).", "rev-vdW-DF2 single point in VASP, after a rough start in RPBE, 4 runs (120 to 122 atoms): 108 to 179 s each on 16 vCPUs (AMD EPYC).", "RPBE single point in VASP, after a rough start in RPBE, 4 runs (120 to 122 atoms): 108 to 489 s each on 16 vCPUs (AMD EPYC).", "HSE06-D3(BJ) single point in VASP, after a rough start in RPBE, 4 runs (120 to 122 atoms): 237 to 315 s each on 32 vCPUs (AMD EPYC, Intel Xeon).", "r²SCAN+rVV10 force constants by finite differences in VASP, 4 runs (120 to 122 atoms): 2,675 to 4,486 s each on 32 vCPUs (AMD EPYC).", "r²SCAN+rVV10 force constants by finite differences in VASP (2 atoms): 359 s on 8 vCPUs (AMD EPYC)."]}